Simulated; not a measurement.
{"formula": "BaSrZnN2", "space_group": "I4mm", "property": "large polarons", "method": {"name": "r²SCAN, by Fröhlich's model and Feynman's solution of it, from the band masses, the Born charges and the vibrations at Γ", "program": "dft", "known_error": "In our tests on six simple semiconductors and halides, the electrons' coupling lay within 20% of the value that follows from measurements in five (listed by Devreese, arXiv:cond-mat/0004497) and was half of it in CuCl (whose measured phonon we took from memory), and holes, edges of d or f bands and compounds of Pb, Bi or Po weren't tested."}, "notes": ["Masses are in electron masses, at the polar phonons' energy from each band edge, and α is the Fröhlich coupling. The model leaves out short-range forces, which can trap a carrier whatever its α.", "Here k is in the reciprocal vectors of the cell that is given."], "caution": "Some of these results are doubtful; see the notes after them.", "values": {"electron_frohlich_coupling": 2.37, "electron_polaron_binding_meV": 92, "electron_polaron_mass_m_e": 1.2, "hole_frohlich_coupling": 2.36, "hole_polaron_binding_meV": 93, "hole_polaron_mass_m_e": 1.7, "mean_longitudinal_polar_phonon_meV": 38}, "structure": {"cell": {"a": 4.03, "c": 12.841}, "sites": [["Ba", "2a", 0, 0, 0], ["Sr", "2a", 0, 0, 0.3144], ["Zn", "2a", 0, 0, 0.6547], ["N", "2a", 0, 0, 0.5131], ["N", "2a", 0, 0, 0.7963]], "relaxed_in": "r²SCAN", "starting_structure": "a calculated one from the Open Quantum Materials Database"}, "ground_state": {"method": "r²SCAN", "program": "dft", "energy_above_hull_meV_per_atom": 33, "magnetic_order": "none"}, "notes_on_the_results": {"notes": ["ε∞ is 6.06 and ε₀ is 24.1, and 1/ε∞ − 1/ε₀, as a mean over directions, is 0.126. The longitudinal polar modes that screen most lie between 16 and 88 meV. One mean stands for them only roughly.", "Electrons, at the zone-boundary point k = (0.5, 0.5, 0): the conductivity mass is 0.75, and α uses ⟨√m⟩² = 0.85. Summed over the polar modes, α is 2.37, and with a mean phonon of 37 meV the length √(ħ/2mω) is 10.9 Å. The polaron is bound by 91.7 meV, and its mass is 1.2. By direction and band, the masses run from about 0.38 to 1.7 or more, so one mass stands for them only roughly. Another valley at Γ, 0.12 eV further from the gap, is left out.", "Holes, at Γ: the conductivity mass is 0.92, and α uses ⟨√m⟩² = 1.0, over 2 bands. Summed over the polar modes, α is 2.36, and with a mean phonon of 38 meV the length √(ħ/2mω) is 9.9 Å. The polaron is bound by 93.3 meV, and its mass is 1.7. With the band's anisotropy, the coupling is taken to add to the polaron's mass as α = 2.95 would in a round band. The bands' mixing, which is left out, would make the polaron heavier. By direction and band, the masses run from about 0.34 to 3.8 or more, so one mass stands for them only roughly. Another valley at the zone-boundary point k = (0.5, 0.5, 0), 0.09 eV further from the gap, is left out.", "With so narrow a calculated gap, ε∞ and a light band's mass can be far off, and the polarons' values with them.", "The remaining notes are on the crystal's structure and ground state.", "At its size, the gap in r²SCAN is typically 20 to 40% too narrow, by our tests, and can be under half the real one."]}, "run_times": {"this_property": ["r²SCAN DFPT Γ-point phonons, permittivity and Born charges with their ground state (5 atoms, 243 k-points, further k-points of its own for the field's response): 18 s on 16 vCPUs (Intel Xeon).", "r²SCAN single point with band energies, 7 runs (5 atoms, 243 k-points): from 8 s (bands at 3 k-points) to 17 s (bands at 14 k-points) on 4 vCPUs (Intel Xeon), summing to 86 s.", "Together these used 11 vCPU-minutes."]}}